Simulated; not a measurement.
{"formula": "C14H8ClCrHgNO3", "space_group": "P2_1", "property": "effective masses", "method": {"name": "r²SCAN+rVV10 without spin–orbit coupling or phonons, as the bare bands' conductivity masses, averaged over each edge's carriers at 300 K", "program": "The DFT code and BoltzTraP2 26.3.1"}, "notes": ["A carrier's mass is the harmonic mean over directions.", "The distance to the next band is the least at one k-point, among the states within 0.1 eV of the edge.", "A density-of-states mass gives the effective density of states at 300 K, and can lie under the conductivity mass where a band isn't parabolic.", "Spin–orbit coupling on its heavy atoms can change the masses markedly.", "Values are capped at 50 mₑ. A heavier mass is only rough, and the interpolation's noise can make it far too light.", "Coordinates of k are in the reciprocal axes of the conventional cell.", "The remaining notes are on the crystal's structure and ground state.", "In a crystal of molecules, the gap in r²SCAN+rVV10 was typically 35 to 45% narrower than by G₀W₀ in our tests."], "values": {"electron_mass_mₑ": 3.6, "electron_masses_by_direction_mₑ": {"along a": 1.3, "along b": 18, "normal to the ab plane": "over 50"}, "electron_density_of_states_mass_mₑ": 5.5, "effective_density_of_conduction_states_at_300_K_per_cm3": 3.3e+20, "conduction_bottom_at": "zone-boundary point k = (0, 0, 0.5)", "distance_to_the_next_conduction_band_eV": 0.0, "hole_mass_mₑ": "over 50", "hole_masses_by_direction_mₑ": {"along b": 42, "at 2° from a": 43, "at 2° from the normal to the ab plane": "over 50"}, "hole_density_of_states_mass_mₑ": 22, "effective_density_of_valence_states_at_300_K_per_cm3": 2.5e+21, "valence_top_at": "near k = (0.5, 0.41, −0.5)", "distance_to_the_next_valence_band_eV": 0.0}, "structure": {"cell": {"a": 7.392, "b": 7.179, "c": 12.939, "beta": 98.91}, "sites": [["N", "2a", 0.0373, -0.0061, 0.2668], ["H", "2a", 0.0941, 0.3375, 0.0184], ["H", "2a", 0.2068, 0.3856, 0.7038], ["H", "2a", 0.2019, 0.9881, 0.0386], ["H", "2a", 0.2174, 0.892, 0.6608], ["H", "2a", 0.307, 0.2828, 0.8886], ["H", "2a", 0.2842, 0.7799, 0.8454], ["H", "2a", 0.4337, 0.1094, 0.0927], ["H", "2a", 0.4428, 0.8321, 0.5406], ["Cr", "2a", 0.3885, 0.4265, 0.2388], ["Hg", "2a", 0.1658, 0.1491, 0.4406], ["C", "2a", 0.0575, 0.3805, 0.9376], ["C", "2a", 0.1211, 0.4077, 0.7638], ["C", "2a", 0.1094, 0.9668, 0.0946], ["C", "2a", 0.1417, 0.4623, 0.2154], ["C", "2a", 0.1529, 0.0243, 0.1987], ["C", "2a", 0.1759, 0.35, 0.8661], ["C", "2a", 0.327, 0.1218, 0.2398], ["C", "2a", 0.341, 0.8138, 0.6879], ["C", "2a", 0.3644, 0.1861, 0.346], ["C", "2a", 0.3785, 0.7515, 0.7914], ["C", "2a", 0.3993, 0.5592, 0.121], ["C", "2a", 0.4324, 0.6409, 0.3137], ["C", "2a", 0.4581, 0.1539, 0.1733], ["C", "2a", 0.4706, 0.7798, 0.6199], ["O", "2a", 0.0163, 0.9734, 0.8043], ["O", "2a", 0.4039, 0.648, 0.046], ["O", "2a", 0.4697, 0.7745, 0.3628], ["Cl", "2a", 0.0583, 0.6073, 0.4531]], "relaxed_in": "r²SCAN+rVV10", "starting_structure": "a measured one from the Crystallography Open Database"}, "ground_state": {"method": "r²SCAN+rVV10", "program": "dft", "energy_above_hull_meV_per_atom": 365, "magnetic_order": "none"}, "notes_on_the_results": {"notes": ["Electrons, whose edge lies at the zone-boundary point k = (0, 0, 0.5): 1.29 mₑ along a, 18.5 along b and 91 normal to the ab plane, with a harmonic mean of 3.56. Their density-of-states mass, with all bands and valleys, is 5.52 mₑ. At the edge's own wavevector, the next band lies 0.12 eV higher. Among the states within 0.1 eV of the edge, that vertical distance falls to zero.", "Holes, whose edge lies at a point near k = (0.5, 0.41, −0.5): 42.0 mₑ along b, 42.8 at 2° from a and 160 at 2° from the normal to the ab plane, with a harmonic mean of 56. Their density-of-states mass, with all bands and valleys, is 21.6 mₑ. At the edge's own wavevector, the next band lies 0.01 eV lower. Among the states within 0.1 eV of the edge, that vertical distance falls to zero.", "The remaining notes are on the crystal's structure and ground state.", "Its volume ends 6% smaller than in the measured structure from which it began. The calculation leaves out thermal and zero-point expansion."], "on_the_method": {"known_error": "We have no test on crystals of molecules or on bands as narrow as its electrons' and holes', whose masses depend strongly on the functional, and whose real carriers often hop as small polarons."}}, "run_times": {"this_property": ["r²SCAN+rVV10 single point with band energies, 6 runs (58 atoms, 18 k-points): from 10 s (bands at 12 k-points) to 93 s (bands at 320 k-points) on 16 vCPUs, summing to 5.1 min.", "BoltzTraP2, band interpolation and Boltzmann transport (58 atoms, 8 bands, 195 irreducible k-points): 3 s on 4 vCPUs (Intel Xeon).", "Together these used 81 vCPU-minutes."]}}